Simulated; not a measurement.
{"formula": "Fe2OF3", "space_group": "Imma", "property": "refractive index and optical absorption", "method": {"name": "r²SCAN+U by independent particles, moved to HSE06's gap, without excitons, local fields, phonons or spin–orbit coupling", "program": "dft", "known_error": "We have no test on magnets, and in our tests on 54 other crystals with direct gaps over 1.2 eV, it missed the refractive index measured below the gap by 3% on average."}, "notes": ["In a magnet one shift for all transitions is crude, and those within an ion's own shell, which colour many such crystals, are missing.", "The onsets share the error of HSE06's gap. In our tests on 44 magnetic insulators of 3d metals, HSE06 missed the measured gap, mostly an edge of absorption, by 0.7 eV on average, and was usually too wide.", "Coordinates of k are in the reciprocal axes of the conventional cell.", "The remaining notes are on the crystal's structure and ground state.", "In our tests on five chlorides and bromides, the gap in r²SCAN with a U was up to 1.5 eV too narrow. We have tested no fluoride, whose gap may be several eV too narrow.", "r²SCAN+U can choose the wrong magnetic order, or give one to a crystal that really has none."], "caution": "The crystal's structure or ground state is in some doubt; see the notes after the results.", "values": {"refractive_index_at_long_wavelengths": 1.84, "electronic_permittivity": 3.4, "refractive_index_at_589_nm": 1.95, "refractive_index_at_589_nm_by_polarisation": {"along a": 2.1, "along b": 1.78, "along c": 1.96}, "birefringence_at_long_wavelengths": 0.226, "birefringence_at_589_nm": 0.323, "abbe_number": null, "onset_of_direct_absorption_at_1_per_μm_eV": 2.79, "onset_above_band_gap_eV": 1.64, "onset_of_direct_absorption_at_10_per_μm_eV": 3.17, "direct_absorption_at_589_nm_per_μm": 0, "efficiency_of_an_ideal_solar_cell_0.5_μm_thick_by_direct_absorption_percent": 2.3}, "structure": {"cell": {"a": 6.149, "b": 6.856, "c": 6.594}, "sites": [["Fe", "4c", 0.25, 0.25, 0.25], ["Fe", "4e", 0, 0.25, 0.7117], ["O", "4e", 0, 0.25, 0.4226], ["F", "4e", 0, 0.25, 0.0336], ["F", "8g", 0.25, 0.5416, 0.25]], "relaxed_in": "r²SCAN+U (U = 2.5 eV on Fe)", "starting_structure": "a calculated one from the Materials Project"}, "ground_state": {"method": "r²SCAN+U", "program": "dft", "energy_above_hull_meV_per_atom": 43, "magnetic_order": "ferrimagnetic"}, "notes_on_the_results": {"notes": ["Every transition is moved up by 0.82 eV, which makes the least direct gap 2.74 eV, as in HSE06. The band gap in HSE06 is 1.14 eV, and without a phonon or the flip of a spin nothing is absorbed between the two.", "The transition across r²SCAN+U's least direct gap, at the zone-boundary point k = (0, 0.5, 0.5), is weak: its Kane energy 2|p|²/m is 0.25 eV, as a mean over polarisations (0.75 along a, 0.00 along b and 0.00 along c). No transition at that point up to 3.0 eV higher has a mean Kane energy of 1 eV.", "Some polarisation reaches 1 per μm at 2.75 eV, and at 2.98 eV all of them do, a spread of 0.23 eV. By axis, it is first reached at 2.75 eV along a, 2.98 eV along b and 2.83 eV along c.", "Up to 10 eV, the mean ε₂, smoothed by 0.1 eV, has 5 peaks, of which the lowest in energy and the most prominent are 2.8 at 3.5 eV, 2.1 at 4.7 eV, 2.1 at 6.7 eV and 2.0 at 9.2 eV.", "The mean index rises by 0.1277 from 656 to 486 nm, for an Abbe number of 7.5, which doesn't count, since the crystal absorbs at or near those wavelengths.", "Sunlight (AM1.5G) offers 42.8 mA/cm² above the band gap of 1.14 eV, of which a film 500 nm thick on a mirror, with no reflection at its front, absorbs 3.2 by direct transitions. With only the radiative loss of a perfect absorber with that gap, a film's efficiency would be 2.3%.", "The remaining notes are on the crystal's structure and ground state.", "Another structure of this formula, one from the Materials Project in space group Amm2, lies 14 meV per atom below the crystal."]}, "run_times": {"this_property": ["HSE06 single point with band energies, 2 runs (12 atoms, 4×4×4 k-mesh, bands at 2 k-points, spin-polarised): 32 to 39 s each on 16 vCPUs (AMD EPYC).", "PBEsol+U single point, 2 runs (12 atoms, 3×3×3 k-mesh, spin-polarised): 6 s each on 4 vCPUs (AMD EPYC).", "PBEsol+U search for the lowest filling of the orbitals (12 atoms, 3×3×3 k-mesh, spin-polarised, light settings): 15 s on 4 vCPUs (AMD EPYC).", "r²SCAN+U single point with independent-particle optics (12 atoms, 256 k-points, 113 bands, k·p interpolation between the k-points, spin-polarised): 2.2 min on 4 vCPUs (AMD EPYC).", "r²SCAN+U single point with independent-particle optics (12 atoms, 256 k-points, 1 k-point for the optics, 37 empty bands, spin-polarised): 61 s on 4 vCPUs (AMD EPYC).", "Together these used 34 vCPU-minutes."]}}